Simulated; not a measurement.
{"formula": "HgGa2Te3Se", "space_group": "P1", "property": "orbital make-up of the electronic states", "method": {"name": "r²SCAN+rVV10, with Löwdin's projections of the states", "program": "our DFT code", "known_error": "In our tests on 61 crystals, our DFT code and VASP agreed within 0.05 eV on a centre and 1 point on a share nine times in ten, but another choice of orbitals often changes a share by 10 to 60% of itself, and typically moves a centre by 0.1 eV, or by 0.3 for an early metal's d and 0.7 for a metal's p."}, "notes": ["Our DFT code projects the states on free atoms' orbitals, made orthogonal by Löwdin's method, and our own script averages over energy, so counts and shares are approximate.", "A shell's centre is the mean energy of the middle 80% of its filled states, over all its element's atoms, and its marks are the means around their 10% and 90% points. Its count includes its share of the bonds, so a formally empty shell has one too.", "Energies are from the valence-band top, and states are counted down to −17 eV. A shell may have gaps between its marks, so its centre is a mean and needn't be a level. Weight in a distant band can pull a mark far out, and the centre too.", "The shares of the highest filled and the lowest empty state are means over any states that are degenerate with them. Those within 0.3 eV can differ, since a flatter band nearby can outweigh that state.", "The rest of the states lies in shells that aren't named, such as most elements' outer s, or in no orbital, as between the atoms. Most metals' empty p shells aren't projected on, so their neighbours' counts and shares take in part of that weight.", "These states are calculated without spin–orbit coupling, which would split Hg 5d, Se 4p and Te 5p.", "The remaining notes are on the crystal's structure and ground state.", "Without spin–orbit coupling, a narrow gap in r²SCAN+rVV10 of a compound of Sb, Te, Hg or Tl can be too wide as well as too narrow.", "With spin–orbit coupling a gap in r²SCAN+rVV10 is usually too narrow, so it needn't be nearer the real one than the gap without."], "structure": {"cell": {"a": 6.045, "b": 6.084, "c": 7.135, "alpha": 114.88, "beta": 113.8, "gamma": 91.19}, "sites": [["Hg", "1a", 0, 0, 0], ["Ga", "1a", 0.5091, 0.5111, 0.9905], ["Ga", "1a", 0.7427, 0.2701, 0.508], ["Te", "1a", 0.1337, 0.1218, 0.7137], ["Te", "1a", 0.3888, 0.8627, 0.278], ["Te", "1a", 0.8916, 0.427, 0.2772], ["Se", "1a", 0.5984, 0.6091, 0.7282]], "relaxed_in": "r²SCAN+rVV10", "starting_structure": "a calculated one from the Open Quantum Materials Database"}, "values": {"filled_shells": {"Hg 5d": {"electrons_per_atom": 10.0, "centre_eV": -6.8, "lower_mark_eV": -7.1, "upper_mark_eV": -5.9}, "Ga 4s": {"electrons_per_atom": 1.1, "centre_eV": -6.99, "lower_mark_eV": -12.2, "upper_mark_eV": -4.1}, "Ga 4p": {"electrons_per_atom": 1.9, "centre_eV": null, "lower_mark_eV": null, "upper_mark_eV": -1.4}, "Te 5s": {"electrons_per_atom": 1.7, "centre_eV": -10.85, "lower_mark_eV": -11.8, "upper_mark_eV": -5.9}, "Te 5p": {"electrons_per_atom": 4.4, "centre_eV": -2.29, "lower_mark_eV": -5.7, "upper_mark_eV": -0.6}, "Se 4p": {"electrons_per_atom": 4.6, "centre_eV": -2.73, "lower_mark_eV": -6.0, "upper_mark_eV": -0.9}}, "shares_within_0.3_eV_of_the_valence_band_top_percent": {"Te 5p": 75, "Se 4p": 14, "Ga 4p": 4, "Hg 5d": 2, "Te 5s": 2, "the rest": 3}, "shares_within_0.3_eV_of_the_conduction_band_bottom_percent": {"Te 5p": 24, "Ga 4s": 16, "Ga 4p": 9, "Se 4p": 8, "Te 5s": 7, "the rest": 36}, "shares_of_the_highest_filled_state_percent": {"Te 5p": 71, "Se 4p": 20, "Ga 4p": 2, "Hg 5d": 2, "Te 5s": 1, "the rest": 3}, "shares_of_the_lowest_empty_state_percent": {"Te 5p": 19, "Ga 4s": 16, "Ga 4p": 12, "Se 4p": 8, "Te 5s": 6, "the rest": 38}}, "ground_state": {"method": "r²SCAN+rVV10", "program": "our DFT code", "energy_above_hull_meV_per_atom": 11, "magnetic_order": "none"}, "notes_on_the_results": {"notes": ["Part of Ga 4p lies far down, among the s bands, which pull its lower mark down to −11.8 eV, and can pull its centre too, which comes out at −4.85 eV, so neither is given as a value."]}, "run_times": {"this_property": ["Our DFT code, r²SCAN+rVV10 single point with density of states (7 atoms, 5×5×5 k-mesh, 1,210-point k-mesh for the density of states): 1.9 min on 16 vCPUs (Intel Xeon)."]}}